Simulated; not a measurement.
{"formula": "C6H10MnN8O", "space_group": "P-1", "property": "magnetic ordering temperature, exchange couplings and magnons", "method": {"name": "r²SCAN+rVV10 fit to collinear orders' energies, with a classical Monte Carlo", "program": "The DFT code and UppASD 6.0.2", "known_error": "On insulators in our tests, it came within a quarter of the measured ordering temperature for 8 of 17, and was mostly too high."}, "notes": ["These values belong to the calculated collinear order, which may well not be the real one, and another order would have others.", "The couplings are from the energies of collinear orders, with the relaxed crystal held. 15 runs were made, in cells of up to 104 atoms. The k-meshes have 12 to 24 points.", "The model leaves out anisotropy, which can hold a collinear order against a small gain.", "The Curie–Weiss temperature is much rougher than an ordering temperature, and can have the wrong sign where couplings compete.", "A coupling's neighbours are the number of such pairs that an atom of its first site has, on average.", "With the same couplings, quantum spins S would have mean-field and Curie–Weiss temperatures (S + 1)/S times as large as these classical ones.", "For Cr, Mn, Fe and Ni, r²SCAN's couplings are about 1.2 to 2.2 times too strong (judging by Alaei et al., arXiv:2504.15764). Classical spins order too low, which partly hides that in the temperature.", "An element's sites are numbered as they come in the structure.", "The remaining notes are on the crystal's structure and ground state.", "r²SCAN makes azides too stable beside N₂. So an azide can seem stable though the real one would release energy by giving off N₂.", "Without a U, the gap in r²SCAN+rVV10 of a compound with moments on an open d shell can be several times too narrow.", "r²SCAN+rVV10 can choose the wrong magnetic order, or give one to a crystal that really has none."], "caution": "Some of these results are doubtful; see the notes after them.", "structure": {"cell": {"a": 7.188, "b": 8.349, "c": 9.165, "alpha": 72.99, "beta": 72.64, "gamma": 88.92}, "sites": [["Mn", "1a", 0, 0, 0], ["Mn", "1e", 0.5, 0.5, 0], ["C", "2i", 0.0532, 0.6594, 0.5782], ["C", "2i", 0.077, 0.4158, 0.2694], ["C", "2i", 0.1701, 0.1496, 0.4726], ["C", "2i", 0.2546, 0.6037, 0.5244], ["C", "2i", 0.2929, 0.2179, 0.3176], ["C", "2i", 0.4087, 0.751, 0.4649], ["O", "2i", 0.1874, 0.9141, 0.1493], ["N", "2i", -0.0008, 0.2112, 0.5243], ["N", "2i", 0.1688, 0.8765, 0.8293], ["N", "2i", 0.1988, 0.2251, 0.8707], ["N", "2i", 0.223, 0.7409, 0.8638], ["N", "2i", 0.2498, 0.3553, 0.2185], ["N", "2i", 0.2785, 0.6056, 0.893], ["N", "2i", 0.3459, 0.2547, 0.8899], ["N", "2i", 0.4954, 0.2895, 0.9069], ["H", "2i", 0.0404, 0.5256, 0.1876], ["H", "2i", 0.1245, 0.8688, 0.2668], ["H", "2i", 0.2091, 0.0449, 0.5581], ["H", "2i", 0.2662, 0.5497, 0.4267], ["H", "2i", 0.2785, 0.5054, 0.6242], ["H", "2i", 0.2987, 0.8467, 0.1228], ["H", "2i", 0.3912, 0.8458, 0.36], ["H", "2i", 0.397, 0.8105, 0.5582], ["H", "2i", 0.4281, 0.1638, 0.2729], ["H", "2i", 0.4447, 0.291, 0.5688]], "relaxed_in": "r²SCAN+rVV10", "starting_structure": "a measured one from the Crystallography Open Database"}, "values": {"curie_temperature_K": 80, "mean_field_temperature_K": 184, "curie_weiss_temperature_K": -191, "model_keeps_the_order": false, "magnon_bandwidth_meV": null, "mean_spins_with_what_they_induce_μB": {"Mn1": 5.0, "Mn2": 5.0}, "chief_couplings": [{"pair": "Mn1–Mn2", "distance_Å": 5.46, "neighbours": 2, "spins": "opposed", "J_meV": -12.9}, {"pair": "Mn1–Mn2", "distance_Å": 5.56, "neighbours": 2, "spins": "opposed", "J_meV": -11.3}, {"pair": "Mn1–Mn2", "distance_Å": 8.54, "neighbours": 2, "spins": "opposed", "J_meV": 0.01}, {"pair": "Mn1–Mn1", "distance_Å": 7.19, "neighbours": 2, "spins": "parallel", "J_meV": -0.6}, {"pair": "Mn1–Mn1", "distance_Å": 8.35, "neighbours": 2, "spins": "parallel", "J_meV": 0.04}, {"pair": "Mn2–Mn2", "distance_Å": 7.19, "neighbours": 2, "spins": "parallel", "J_meV": -0.26}, {"pair": "Mn2–Mn2", "distance_Å": 8.35, "neighbours": 2, "spins": "parallel", "J_meV": -0.24}]}, "ground_state": {"method": "r²SCAN+rVV10", "program": "dft", "energy_above_hull_meV_per_atom": 269, "magnetic_order": "ferrimagnetic"}, "notes_on_the_results": {"notes": ["They are fitted to E = −Σ J e·e over pairs of unit vectors, so a positive J favours parallel spins. There are 7 couplings, out to 8.5 Å, which take in those of longer bonds. The fit misses the energies by 0.01 meV per spin, where those energies span 48 meV per spin.", "All of one atom's couplings add up to: Mn1 +47.3, Mn2 +47.5 meV. In such a sum each counts as positive where it favours this order. In the model, parallel spins lie 48 meV per spin above this order, with the structure held.", "Cooled in UppASD, the model ends in a spiral or canted state, 0.03 meV per spin below this order. That gain is 0.1% of the cooled state's energy. In that state the Mn1–Mn2 pairs at 8.54 Å that are opposed in this order have a mean cosine of +0.99.", "In a classical Monte Carlo (UppASD) the cooled state orders at 80 K, against 184 K in mean field. That state isn't the collinear order that was calculated, but is nearly level with it and has no net moment either, so its temperatures are taken for the crystal's. In one direction its order has next to no stiffness, since its layers or chains are hardly coupled or since couplings cancel, and a lone layer or chain of such spins never quite orders. So the Monte Carlo's figure is only an estimate: the temperature at which the order spreads across the finite sample that was simulated, or across one of its layers. Whether and where the real crystal orders would depend on its anisotropy and on quantum fluctuations, which are left out.", "The remaining notes are on the crystal's structure and ground state.", "Its volume ends 6% smaller than in the measured structure from which it began. The calculation leaves out thermal and zero-point expansion.", "Its opposed Mn moments are equal, as in an antiferromagnet, and it counts as ferrimagnetic only because no symmetry relates their sites."]}, "run_times": {"this_property": ["r²SCAN+rVV10 single point, 15 runs (spin-polarised): from 16 s (52 atoms, 24 k-points) to 39 s (104 atoms, 12 k-points) on 16 vCPUs (AMD EPYC), summing to 6.7 min.", "UppASD, classical Heisenberg Monte Carlo temperature scan with the model's ground state and spin waves (2 spins and 10 couplings per cell, supercells of some thousands of spins): 54 s on 16 vCPUs (Intel Xeon).", "Together these used 2.0 vCPU-hours."]}}